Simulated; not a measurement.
{"formula": "Cu3Se2F2", "space_group": "P2_1/c", "property": "band gap", "method": {"name": "HSE06, without phonons or spin–orbit coupling", "program": "dft", "known_error": "In our tests on 44 magnetic insulators of 3d metals, HSE06 missed the measured gap, mostly an edge of absorption, by 0.7 eV on average, and was usually too wide."}, "notes": ["Whether the gap is direct is judged in the zone of the magnetic cell, which is twice as large as the crystal's primitive cell and folds its bands.", "The remaining notes are on the crystal's structure and ground state.", "r²SCAN can give a metal moments that are too large, or that the real one lacks, and can choose the wrong order."], "caution": "Some of these results are doubtful; see the notes after them.", "structure": {"cell": {"a": 5.336, "b": 8.298, "c": 6.243, "beta": 120.39}, "sites": [["Cu", "2a", 0, 0, 0], ["Cu", "4e", 0.3269, 0.0784, 0.688], ["Se", "4e", 0.4179, 0.1611, 0.0814], ["F", "4e", 0.1304, 0.5095, 0.8533]], "relaxed_in": "r²SCAN", "starting_structure": "a calculated one from the Alexandria database"}, "values": {"band_gap_eV": 0.73, "gap_type": "indirect", "least_direct_gap_eV": 0.81, "sizes_of_the_largest_moments_within_atomic_spheres_μB": {"Cu": 0.61}}, "ground_state": {"method": "r²SCAN", "program": "dft", "energy_above_hull_meV_per_atom": 115, "band_gap_eV": 0.0, "magnetic_order": "antiferromagnetic"}, "notes_on_the_results": {"notes": ["HSE06's run for the gap ends with other moments than the ground state's: the moment on one Cu goes from 0.04 to 0.40 μB.", "The structure was relaxed as a metal's, since r²SCAN leaves it no gap.", "The remaining notes are on the crystal's structure and ground state.", "The ground state's bands, in r²SCAN, touch or overlap only slightly, and that functional can close a real gap."]}, "run_times": {"this_property": ["HSE06 single point with band energies, 5 runs (28 atoms, 36 k-points, spin-polarised): from 1.8 min (bands at 2 k-points) to 2.7 min (bands at 9 k-points) on 32 vCPUs (AMD EPYC), summing to 12 min.", "PBEsol+U single point, 2 runs (28 atoms, 6 k-points, spin-polarised): 12 to 21 s each on 4 vCPUs (AMD EPYC).", "PBEsol+U search for the lowest filling of the orbitals (28 atoms, 6 k-points, spin-polarised, light settings): 44 s on 4 vCPUs (AMD EPYC).", "Together these used 6.3 vCPU-hours."]}}